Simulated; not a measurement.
{"formula": "Ba6Au5Sb", "space_group": "Immm", "property": "optical response and colour of a metal", "method": {"name": "r²SCAN", "program": "dft", "known_error": "In our tests on 21 metals, its reflectance near 633 nm missed the measured one by 4 percentage points in the median, but by 19 to 28 in copper, TiN and AuAl₂, and in an earlier test by 38 in VN."}, "notes": ["The spectrum is that of independent particles, without local fields or spin–orbit coupling. The free electrons' damping isn't calculated, but taken as 0.1 eV. The transitions between bands are smeared by 0.1 eV, and their lifetimes, which would smooth peaks and dips, are left out.", "A reflectance is a flat surface's at normal incidence, and the colour is that of its mirror reflection in daylight. They and ε are means over polarisations. The film is free-standing and has that mean ε, and the sunlight is AM1.5G. The sphere is far smaller than the wavelength, and a value for a range is a mean over photon energy. The dip is the lowest clear local minimum from 390 to 750 nm, and its place is only rough.", "r²SCAN puts the filled d bands of Au too high, so any transitions from them begin too low, in a true metal by some tenths of an eV.", "The lowest plasmon is taken as the first energy at which ε₁ rises through zero with an ε₂ under 2, or under 5 if that zero is sharp. The strongest peak of energy loss can lie far higher. Over 8 eV ε₁ often grazes zero, so the plasmon can be many eV wide, and another zero could have counted. Its energy hasn't been tested against measurement."], "values": {"unscreened_plasma_energy_of_free_electrons_eV": 2.77, "least_unscreened_plasma_energy_over_polarisations_eV": 2.44, "polarisation_of_plasmon_and_onset": "along a", "lowest_plasmon_eV": 8.94, "interband_onset_eV": null, "reflectance_percent": {"450 nm": 30, "550 nm": 43, "633 nm": 45, "650 nm": 47}, "permittivity_at_633_nm": {"ε1": -1.3, "ε2": 10}, "dip_in_reflectance": {"wavelength_nm": 410, "reflectance_percent": 20}, "interband_ε2": {"0.5 eV": 46, "0.75 eV": 24, "1 eV": 13, "1.25 eV": 9.5, "1.5 eV": 13, "2 eV": 9.6, "3 eV": 4.0, "5 eV": 5.1}, "plasmonic_quality_−ε1/ε2_at_633_nm": 0.13, "colour_CIELAB": {"L*": 71, "a*": -3, "b*": 15, "C*": 16}, "sunlight_absorbed_by_an_opaque_piece_percent": 53, "daylight_through_a_10_nm_film_percent": 46, "width_of_hyperbolic_range_eV": 0.0, "absorption_of_a_small_sphere_in_water_um2_per_um3": {"400 to 700 nm": 28, "700 to 1350 nm": 11}, "mean_interband_ε2_from_800_to_2500_nm": 18}, "structure": {"cell": {"a": 5.689, "b": 8.084, "c": 17.217}, "sites": [["Ba", "4g", 0, 0.2442, 0], ["Ba", "8l", 0, 0.2518, 0.3312], ["Au", "2b", 0, 0.5, 0.5], ["Au", "4i", 0, 0, 0.1675], ["Au", "4j", 0.5, 0, 0.3308], ["Sb", "2c", 0.5, 0.5, 0]], "relaxed_in": "r²SCAN", "starting_structure": "a calculated one from the Alexandria database"}, "ground_state": {"method": "r²SCAN", "program": "dft", "energy_above_hull_meV_per_atom": 51, "magnetic_order": "none"}, "notes_on_the_results": {"notes": ["The free electrons' plasma energy is 2.77 eV (2.9 along a, 2.9 along b and 2.4 along c). The plasmon is given for light polarised along a, where the crystal conducts best. That polarisation's ε₁ first rises through zero at 2.64 eV, but with an ε₂ of 5.0 that is too damped to count as a plasmon. With such a loss a zero counts only if its width is under a fifth of its energy, and this one's width is 1.78 eV. The lowest zero that is sharp, or has little loss, is the plasmon at 8.94 eV.", "Up to 8 eV, the mean ε₂ of the transitions between bands has local peaks of 13 at 1.6 eV and 8.2 at 3.7 eV. For light polarised along a, the ε₂ of the transitions between bands is already over 1 at 0.3 eV, the lowest energy that is looked at, so no onset is given. A clear window, in which it stays under 1 just above the plasmon, is looked for only where the plasmon lies under 5 eV.", "At 633 nm, depending on the polarisation, it reflects 45% along a, 44% along b and 46% along c, a contrast of 3 points by the unrounded values.", "Between 0.5 and 5 eV, a small sphere of it in water absorbs with its most prominent peak at 2.64 eV, where its cross-section for each volume is 36 μm² per μm³ and ε is −0.02 + 5.0i for the polarisation that absorbs most. By 5 eV that cross-section has risen further, to 72. The sphere's plasmon needs ε₁ near −3.5 and a small ε₂.", "From 4.78 eV to 5.38 eV, ε₁ is negative for one polarisation and positive for another, and that is the widest of several such stretches. But to count as hyperbolic it has to be larger in size than ε₂ in both, and no such range is 0.05 eV wide. Within that stretch it comes nearest at 5.21 eV, where ε is 0.57 + 4.5i along a, 0.57 + 4.3i along b and −0.58 + 4.6i along c."]}, "run_times": {"this_property": ["r²SCAN single point with independent-particle optics (12 atoms, 160 k-points, 80-point k-mesh for the optics, 223 bands, k·p interpolation between the k-points): 3.3 min on 4 vCPUs (Intel Xeon)."]}}